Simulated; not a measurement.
{"formula": "Eu2MgTaO6", "space_group": "P2_1/c", "property": "band gap", "method": {"name": "HSE06, without phonons or spin–orbit coupling", "program": "dft", "known_error": "In our tests HSE06 and r²SCAN disagreed on which magnets are half-metals, as on Co₂MnSi and Co₂FeSi, and we have no test of one spin's gap against measurement."}, "notes": ["HSE06 exaggerates a metal's splitting of the spins, and can make a half-metal of one that really has no such gap, or no moments.", "The calculation keeps the crystal's symmetry, so it could miss a gap that needs orbitals or charges to order, or atoms to pair.", "The remaining notes are on the crystal's structure and ground state.", "r²SCAN can make the volume of a compound of divalent Eu 5% too small. It also binds trivalent Eu too weakly, by about 0.6 eV for each Eu atom beyond its usual error, in our test against measurement.", "r²SCAN can choose the wrong magnetic order in a metal."], "caution": "The crystal's structure or ground state is in some doubt; see the notes after the results.", "values": {"band_gap_eV": 0.0, "gap_of_one_spin_eV": 6.04}, "structure": {"cell": {"a": 5.542, "b": 5.653, "c": 9.628, "beta": 125.01}, "sites": [["Eu", "4e", 0.2403, 0.0443, 0.7486], ["Mg", "2a", 0, 0, 0], ["Ta", "2d", 0.5, 0, 0.5], ["O", "4e", 0.1694, 0.1996, 0.4581], ["O", "4e", 0.2563, 0.7126, 0.4544], ["O", "4e", 0.3397, 0.025, 0.2556]], "relaxed_in": "r²SCAN", "starting_structure": "a guess, made by putting other elements into another crystal's structure, and relaxing or resizing it with learned potentials"}, "ground_state": {"method": "r²SCAN", "program": "dft", "energy_above_hull_meV_per_atom": 0, "band_gap_eV": 0.0, "band_gap_with_spin_orbit_eV": 0.0, "magnetic_order": "ferromagnetic", "kind_of_order_is_decided_in_this_method": false}, "notes_on_the_results": {"notes": ["It is a half-metal in HSE06: the minority spin has a gap of 6.04 eV, with the Fermi level about 3.4 eV above the gap's lower edge.", "In r²SCAN it is a half-metal too.", "The remaining notes are on the crystal's structure and ground state.", "Its Eu has a moment of about 6 μB, which marks it as trivalent, or nearly so. The real trivalent ion has no moment in its ground state, since its orbital moment, which is left out here, cancels its spin. r²SCAN also puts its one empty majority-spin 4f level at or just above the Fermi level, which closes any real gap or makes it far too narrow.", "The magnetic order is undecided, since the lowest states are too close to rank with confidence.", "r²SCAN puts europium's filled 4f states too high, which often closes a gap, and then makes its magnetic order unreliable. In that functional the crystal's electrons nearly fill whole bands, so the real one may well be a semiconductor."]}, "run_times": {"this_property": ["HSE06 single point with band energies, 2 runs (20 atoms, 75 k-points, bands at 10 k-points, spin-polarised): 20 to 27 min each on 16 vCPUs (Intel Xeon).", "PBEsol+U single point, 2 runs (20 atoms, 12 k-points, spin-polarised): 14 to 23 s each on 4 vCPUs (Intel Xeon).", "PBEsol+U search for the lowest filling of the orbitals (20 atoms, 12 k-points, spin-polarised, light settings): 3.4 min on 4 vCPUs (Intel Xeon).", "Together these used 13 vCPU-hours."]}}